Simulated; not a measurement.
{"formula": "C6H2N6O2", "space_group": "P2_1/c", "property": "band gap", "method": {"name": "HSE06, without phonons or spin–orbit coupling, but for the values that name the coupling", "program": "dft", "known_error": ""}, "notes": ["HSE06's band edges were sought on its k-mesh, at points where the ground state's bands lie at or near their edges, and where its own levels pointed to a narrower gap. So a place that symmetry doesn't fix is usually taken from those bands, and is only rough.", "Coordinates of k are in the reciprocal axes of the conventional cell."], "structure": {"cell": {"a": 6.461, "b": 5.569, "c": 9.142, "beta": 99.8}, "sites": [["C", "4e", 0.0697, 0.1832, 0.1259], ["C", "4e", 0.1331, 0.6908, 0.475], ["C", "4e", 0.1955, 0.5197, 0.587], ["H", "4e", 0.4275, 0.1411, 0.3825], ["O", "4e", 0.1289, 0.1788, 0.728], ["N", "4e", 0.2894, 0.6515, 0.9776], ["N", "4e", 0.3887, 0.5738, 0.6555], ["N", "4e", 0.4346, 0.7323, 0.086]], "relaxed_in": "r²SCAN+rVV10", "starting_structure": "a measured one from the Crystallography Open Database"}, "values": {"band_gap_eV": 3.98, "gap_type": "indirect", "valence_top_at": "near k = (0, 0, 0.33)", "conduction_bottom_at": "near k = (0.34, 0.42, 0.18)", "least_direct_gap_eV": 4.02, "least_direct_gap_at": "zone-boundary point k = (0, 0.5, 0)", "band_gap_with_spin_orbit_eV": 3.98}, "ground_state": {"method": "r²SCAN+rVV10", "program": "dft", "energy_above_hull_meV_per_atom": 353, "band_gap_eV": 2.8, "magnetic_order": "none"}, "notes_on_the_results": {"notes": ["Spin–orbit coupling doesn't change the gap in r²SCAN on this structure, and so is taken not to change HSE06's."]}, "run_times": {"this_property": ["HSE06 single point with band energies (32 atoms, 36 k-points, bands at 9 k-points): 28 s on 16 vCPUs (AMD EPYC).", "r²SCAN single point (32 atoms, 36 k-points): 10 s on 4 vCPUs (AMD EPYC).", "r²SCAN single point (32 atoms, 120 k-points): 10 s on 16 vCPUs (AMD EPYC).", "r²SCAN single point with band energies, 3 runs (32 atoms, 36 k-points): from 8 s (bands at 30 k-points) to 12 s (bands at 93 k-points) on 16 vCPUs (AMD EPYC), summing to 29 s.", "r²SCAN+SOC single point with band energies (32 atoms, 36 k-points, with a search for the band edges over many further k-points): 20 s on 16 vCPUs (AMD EPYC).", "Together these used 24 vCPU-minutes.", "Of these, the runs added for a study of the band edges with spin–orbit coupling (methods run: r²SCAN, r²SCAN+SOC) used 16 vCPU-minutes.", "A calculation may also rest on runs that weren't added for it."]}}